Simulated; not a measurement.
{"formula": "TlIrP2S7", "space_group": "C2", "property": "band gap", "method": {"name": "HSE06, without phonons or spin–orbit coupling, but for the values that name the coupling", "program": "dft", "known_error": "In our tests on nine compounds of Pd, Pt or Ir without moments, none an oxide, fluoride or chloride, HSE06 missed the measured gap by 0.3 eV on average, either way."}, "notes": ["If this gap lies between the filled and the empty d levels of Ir, excitations within that shell can absorb light far below it.", "HSE06's band edges were sought on its k-mesh, at points where the ground state's bands lie at or near their edges, and where its own levels pointed to a narrower gap. So a place that symmetry doesn't fix is usually taken from those bands, and is only rough.", "The change that spin–orbit coupling makes to the gap is from HSE06 made self-consistent with it.", "Coordinates of k are in the reciprocal axes of the conventional cell."], "values": {"band_gap_eV": 2.6, "gap_type": "indirect", "valence_top_at": "near k = (0.38, 0, 0.09)", "conduction_bottom_at": "near k = (0.9, 0, −0.39)", "least_direct_gap_eV": 2.81, "least_direct_gap_at": "zone-boundary point k = (0.5, 0.5, −0.5)", "band_gap_with_spin_orbit_eV": 2.4, "least_direct_gap_with_spin_orbit_eV": 2.62}, "structure": {"cell": {"a": 8.72, "b": 9.6, "c": 6.3, "beta": 96.8}, "sites": [["Tl", "2a", 0, 0, 0], ["Ir", "2b", 0, 0.6033, 0.5], ["P", "4c", 0.2032, 0.2649, 0.5784], ["S", "2b", 0, 0.1406, 0.5], ["S", "4c", 0.1523, 0.4426, 0.725], ["S", "4c", 0.1657, 0.6315, 0.225], ["S", "4c", 0.1687, 0.7758, 0.6726]], "relaxed_in": "r²SCAN", "starting_structure": "a calculated one from the Open Quantum Materials Database"}, "ground_state": {"method": "r²SCAN", "program": "dft", "energy_above_hull_meV_per_atom": 46, "band_gap_eV": 1.77, "band_gap_with_spin_orbit_eV": 1.58, "magnetic_order": "none"}, "run_times": {"this_property": ["HSE06 single point with band energies, 2 runs (11 atoms): 10 s (18 k-points, bands at 5 k-points) and 16 s (36 k-points, bands at 7 k-points) on 16 vCPUs (AMD EPYC).", "HSE06+SOC single point with band energies (11 atoms, 18 k-points, bands at 5 k-points): 2.5 min on 16 vCPUs (Intel Xeon).", "Together these used 47 vCPU-minutes."]}}